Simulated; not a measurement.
{"formula": "Zr2PtSi", "space_group": "Amm2", "property": "relaxed structure and formation energy", "method": {"name": "r²SCAN", "program": "dft", "known_error": "On alloys and other crystals with few anions or none in our tests, it missed measured formation enthalpies by 0.05 eV per atom and volumes by 1.5% on average. Its competing phases and elements may have used any of our builds. Put on one zero, their energies agreed within 0.13 meV per atom in nine of ten, but about one magnetic run in fifty ended in another state."}, "notes": ["A learned potential took the relaxation's first steps, and DFT finished it. No distortion of lower symmetry was looked for, except any that an order of spins or orbitals brings, so the crystal may be unstable against one.", "The values with spin–orbit coupling rest on a further run, with no atom moved. All the others leave it out.", "The hull is built from a list of measured and predicted phases of these elements, in the same method. Most of those were relaxed by a learned potential and then loosely by DFT, which in a few left the potential's cell as it was.", "In our tests the cohesive energies of 22 transition metals missed by 0.4 eV per atom on average, and a compound carries its elements' errors in proportion.", "The states at the Fermi level are averaged over about 0.1 eV.", "A label such as Zr1 counts that element's sites, in the structure's order.", "The formation energy is relative to ω-Zr (lower in r²SCAN than its usual form), fcc Pt and diamond Si.", "Our list of phases has no other structure of this formula, so none was compared."], "values": {"formation_energy_eV_per_atom": -1.02, "energy_above_hull_meV_per_atom": 77, "cohesive_energy_eV_per_atom": 6.45, "band_gap_eV": 0.0, "states_at_fermi_level_per_eV_per_atom": 0.88, "unenhanced_sommerfeld_coefficient_mJ_per_K2_per_mol_of_atoms": 2.08, "density_g_per_cm3": 8.95, "volume_Å3_per_atom": 18.8, "magnetic_order": "none", "formation_energy_with_spin_orbit_eV_per_atom": -1.025, "band_gap_with_spin_orbit_eV": 0.0, "states_at_fermi_level_with_spin_orbit_per_eV_per_atom": 0.85, "dimensions_of_bonding": 3, "is_polar": true, "nearest_neighbours_Å": {"Pt–Si": 2.53, "Zr–Si": 2.76}, "neighbours": {"Zr1": "4 Si at 2.78 Å, 3 Pt (1 at 2.86 and 2 at 2.95 Å) and 10 Zr at 3.43 to 3.88 Å", "Zr2": "3 Si (1 at 2.76 and 2 at 3.04 Å), 4 Pt at 2.81 Å and 10 Zr at 3.43 to 3.88 Å", "Pt": "2 Si at 2.53 Å (100° apart) and 7 Zr (4 at 2.81, 1 at 2.86 and 2 at 2.95 Å)", "Si": "2 Pt at 2.53 Å and 7 Zr (1 at 2.76, 4 at 2.78 and 2 at 3.04 Å)"}, "shortest_distances_of_other_pairs_Å": {"Pt–Pt": 3.77, "Si–Si": 3.77}, "lowest_mixture_of_other_formulas": [{"formula": "Zr3Si2", "space_group": "P4/mbm", "share_of_atoms": 0.417, "formation_energy_eV_per_atom": -0.928, "structure_is_from": "the Materials Project"}, {"formula": "ZrPt", "space_group": "Cmcm", "share_of_atoms": 0.333, "formation_energy_eV_per_atom": -1.207, "structure_is_from": "the Materials Project"}, {"formula": "ZrPtSi", "space_group": "Pnma", "share_of_atoms": 0.25, "formation_energy_eV_per_atom": -1.236, "structure_is_from": "the Materials Project"}], "energy_above_that_mixture_meV_per_atom": 77}, "structure": {"cell": {"a": 3.88, "b": 3.774, "c": 10.273}, "sites": [["Zr", "2a", 0, 0, 0], ["Zr", "2b", 0.5, 0, 0.2951], ["Pt", "2a", 0, 0, 0.7212], ["Si", "2b", 0.5, 0, 0.5636]], "relaxed_in": "r²SCAN", "before_relaxation": {"source": "a calculated one from the Alexandria database", "space_group": "Amm2", "cell": {"a": 3.928, "b": 3.73, "c": 10.347}, "sites": [["Zr", "2a", 0, 0, 0], ["Zr", "2b", 0.5, 0, 0.2979], ["Pt", "2a", 0, 0, 0.7208], ["Si", "2b", 0.5, 0, 0.564]]}}, "notes_on_the_results": {"notes": ["No lower state came from starting with parallel or opposed spins."]}, "run_times": {"relaxation_and_ground_state": ["The learned potential PET-MAD, first guess at the structure, which DFT may not use (4 atoms): 12 s on 4 vCPUs (AMD EPYC).", "r²SCAN single point, 14 runs: from 8 s (4 atoms, 480 k-points, light settings) to 27 s (8 atoms, 240 k-points, spin-polarised, light settings) on 4 vCPUs, summing to 3.2 min.", "r²SCAN single point, 2 runs (8 atoms, 270 k-points, spin-polarised, light settings): 12 to 19 s each on 16 vCPUs.", "r²SCAN relaxation (4 atoms, 480 k-points, 7 steps): 20 s on 4 vCPUs (AMD EPYC).", "r²SCAN relaxation (4 atoms, 2,880 k-points, 7 steps): 22 s on 16 vCPUs (AMD EPYC).", "r²SCAN single point with band energies (4 atoms, 576 k-points, bands at 481 k-points): 16 s on 4 vCPUs (AMD EPYC).", "r²SCAN single point with density of states (4 atoms, 1,944 k-points): 30 s on 4 vCPUs (AMD EPYC).", "r²SCAN+SOC single point with density of states (4 atoms, 1,944 k-points): 23 s on 16 vCPUs (AMD EPYC).", "Together these used 38 vCPU-minutes."]}}